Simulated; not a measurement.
{"formula": "KGaSi3O8", "space_group": "P-1", "property": "band gap", "method": {"name": "HSE06, without phonons or spin–orbit coupling, but for the values that name the coupling", "program": "dft"}, "notes": ["Coordinates of k are in the reciprocal axes of the conventional cell."], "structure": {"cell": {"a": 7.299, "b": 7.658, "c": 8.026, "alpha": 113.03, "beta": 104.66, "gamma": 103.25}, "sites": [["K", "2i", 0.1384, 0.2907, 0.271], ["Ga", "2i", 0.2123, 0.8249, 0.2003], ["Si", "2i", 0.24, 0.1903, 0.8273], ["Si", "2i", 0.3338, 0.5933, 0.8318], ["Si", "2i", 0.355, 0.8167, 0.5892], ["O", "2i", 0.0289, 0.1353, 0.8554], ["O", "2i", 0.2052, 0.6747, 0.9571], ["O", "2i", 0.253, 0.7043, 0.3536], ["O", "2i", 0.2548, 0.9819, 0.6821], ["O", "2i", 0.2666, 0.3464, 0.7365], ["O", "2i", 0.2853, 0.6322, 0.6428], ["O", "2i", 0.4012, 0.0834, 0.3211], ["O", "2i", 0.4215, 0.2984, 0.0434]], "relaxed_in": "r²SCAN", "starting_structure": "a guess, made by putting other elements into another crystal's structure, and relaxing or resizing it with learned potentials"}, "values": {"band_gap_eV": 6.51, "gap_type": "indirect", "valence_top_at": "zone-boundary point k = (0.5, 0, −0.5)", "conduction_bottom_at": "Γ", "least_direct_gap_eV": 6.56, "least_direct_gap_at": "Γ", "band_gap_with_spin_orbit_eV": 6.52}, "ground_state": {"method": "r²SCAN", "program": "dft", "energy_above_hull_meV_per_atom": 0, "band_gap_eV": 5.32, "magnetic_order": "none"}, "notes_on_the_results": {"notes": ["The gap with spin–orbit coupling is HSE06's, plus the 0.01 eV that the coupling adds to the gap in r²SCAN on this structure."], "on_the_method": {"known_error": "In our tests on 19 crystals other than halides to which it gave over 6 eV, HSE06 missed the measured gap, mostly an edge of absorption, by 0.65 eV on average, and was usually too narrow."}}, "run_times": {"this_property": ["HSE06 single point with band energies (26 atoms, 18 k-points, bands at 6 k-points): 33 s on 16 vCPUs (Intel Xeon).", "r²SCAN+SOC single point with band energies (26 atoms, 36 k-points, with a search for the band edges over many further k-points): 30 s on 16 vCPUs (Intel Xeon).", "Together these used 17 vCPU-minutes.", "Of these, the runs added for a study of the band edges with spin–orbit coupling (methods run: r²SCAN+SOC) used 8.0 vCPU-minutes.", "A calculation may also rest on runs that weren't added for it."]}}